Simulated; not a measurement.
{"formula": "RhAu8", "space_group": "I4/mmm", "property": "relaxed structure and formation energy", "method": {"name": "r²SCAN", "program": "dft", "known_error": "On alloys and other crystals with few anions or none in our tests, it missed measured formation enthalpies by 0.05 eV per atom and volumes by 1.5% on average. Its competing phases and elements may have used any of our builds. Put on one zero, their energies agreed within 0.13 meV per atom in nine of ten, but about one magnetic run in fifty ended in another state."}, "notes": ["A learned potential took the relaxation's first steps, and DFT finished it. No distortion of lower symmetry was looked for, except any that an order of spins or orbitals brings, so the crystal may be unstable against one.", "The values with spin–orbit coupling rest on a further run, with no atom moved. All the others leave it out.", "The hull is built from a list of measured and predicted phases of these elements, in the same method. Most of those were relaxed by a learned potential and then loosely by DFT, which in a few left the potential's cell as it was.", "In our tests the cohesive energies of 22 transition metals missed by 0.4 eV per atom on average, and a compound carries its elements' errors in proportion.", "The states at the Fermi level are averaged over about 0.1 eV.", "A label such as Au1 counts that element's sites, in the structure's order.", "The formation energy is relative to fcc Rh and fcc Au.", "Our list of phases has no other structure of this formula, so none was compared."], "structure": {"cell": {"a": 8.68, "c": 4.082}, "sites": [["Rh", "2a", 0, 0, 0], ["Au", "8h", 0.3362, 0.3362, 0], ["Au", "8i", 0.3304, 0, 0]], "relaxed_in": "r²SCAN", "before_relaxation": {"source": "a calculated one from the Alexandria database", "space_group": "I4/mmm", "cell": {"a": 8.714, "c": 4.174}, "sites": [["Rh", "2a", 0, 0, 0], ["Au", "8h", 0.336, 0.336, 0], ["Au", "8i", 0.3308, 0, 0]]}}, "values": {"formation_energy_eV_per_atom": 0.055, "energy_above_hull_meV_per_atom": 55, "cohesive_energy_eV_per_atom": 3.59, "band_gap_eV": 0.0, "states_at_fermi_level_per_eV_per_atom": 0.5, "unenhanced_sommerfeld_coefficient_mJ_per_K2_per_mol_of_atoms": 1.19, "density_g_per_cm3": 18.12, "volume_Å3_per_atom": 17.09, "magnetic_order": "none", "formation_energy_with_spin_orbit_eV_per_atom": 0.047, "band_gap_with_spin_orbit_eV": 0.0, "states_at_fermi_level_with_spin_orbit_per_eV_per_atom": 0.5, "dimensions_of_bonding": 3, "is_polar": false, "nearest_neighbours_Å": {"Au–Au": 2.84, "Rh–Au": 2.86}, "neighbours": {"Rh": "12 Au (8 at 2.86 and 4 at 2.87 Å) [cuboctahedron]", "Au1": "10 Au at 2.84 to 2.94 Å and 2 Rh at 2.86 Å [cuboctahedron]", "Au2": "1 Rh at 2.87 Å and 11 Au (4 at 2.88, 6 at 2.92 and 1 at 2.94 Å) [cuboctahedron]"}, "lowest_mixture_of_other_formulas": [{"formula": "Au", "share_of_atoms": 0.889}, {"formula": "Rh", "share_of_atoms": 0.111}], "energy_above_that_mixture_meV_per_atom": 55}, "notes_on_the_results": {"notes": ["No lower state came from starting with parallel or opposed spins. The first, coarse run had moments, which died in the relaxation."]}, "run_times": {"relaxation_and_ground_state": ["The learned potential PET-MAD, first guess at the structure, which DFT may not use (9 atoms): 15 s on 4 vCPUs (AMD EPYC).", "r²SCAN single point, 9 runs: from 4 s (9 atoms, 192 k-points, light settings) to 57 s (18 atoms, 96 k-points, spin-polarised, light settings) on 4 vCPUs, summing to 3.2 min.", "r²SCAN relaxation, 3 runs (9 atoms): from 26 s to 49 s (both of those: 320 k-points, spin-polarised, 6 steps) on 4 vCPUs, summing to 1.9 min.", "r²SCAN single point with band energies (9 atoms, 320 k-points, bands at 150 k-points): 71 s on 4 vCPUs (Intel Xeon).", "r²SCAN single point with density of states (9 atoms, 192 k-points, 1,536-point k-mesh for the density of states): 22 s on 4 vCPUs (Intel Xeon 6975P-C).", "r²SCAN+SOC single point with density of states (9 atoms, 192 k-points, 1,536-point k-mesh for the density of states): 1.7 min on 4 vCPUs (Intel Xeon Platinum 8488C).", "Together these used 34 vCPU-minutes."]}}